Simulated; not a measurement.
{"formula": "Ti2Mn2RhIrGe2", "space_group": "P-4m2", "property": "orbital make-up of the electronic states", "method": {"name": "r²SCAN, with Löwdin's projections of the states", "program": "our DFT code", "known_error": "In our tests on 61 crystals, our DFT code and VASP agreed within 0.05 eV on a centre and 1 point on a share nine times in ten, but another choice of orbitals often changes a share by 10 to 60% of itself, and typically moves a centre by 0.1 eV, or by 0.3 for an early metal's d and 0.7 for a metal's p."}, "notes": ["Our DFT code projects the states on free atoms' orbitals, made orthogonal by Löwdin's method, and our own script averages over energy, so counts and shares are approximate.", "A shell's centre is the mean energy of the middle 80% of its filled states, over all its element's atoms, and its marks are the means around their 10% and 90% points. Its count includes its share of the bonds, so a formally empty shell has one too.", "Energies are from the valence-band top, and states are counted down to −12 eV, or −17 for Ti 3d, Ge 4s and Ge 4p. A shell may have gaps between its marks, so its centre is a mean and needn't be a level. Weight in a distant band can pull a mark far out, and the centre too.", "The shares of the highest filled and the lowest empty state are means over any states that are degenerate with them. Those within 0.3 eV can differ, since a flatter band nearby can outweigh that state.", "The rest of the states lies in shells that aren't named, such as most elements' outer s, or in no orbital, as between the atoms. Most metals' empty p shells aren't projected on, so their neighbours' counts and shares take in part of that weight.", "These states are calculated without spin–orbit coupling, which would split Ir 5d.", "The remaining notes are on the crystal's structure and ground state.", "In an intermetallic compound, boride, carbide or silicide of a transition metal, the gap in r²SCAN can be too wide as well as too narrow."], "values": {"filled_shells": {"Ti 3d": {"electrons_per_atom": 2.9, "centre_eV": -2.93, "lower_mark_eV": -6.1, "upper_mark_eV": -1.1}, "Mn 3d": {"electrons_per_atom": 6.1, "centre_eV": -1.55, "lower_mark_eV": -4.0, "upper_mark_eV": -0.8}, "Rh 4d": {"electrons_per_atom": 8.3, "centre_eV": -4.0, "lower_mark_eV": -5.9, "upper_mark_eV": -2.1}, "Ir 5d": {"electrons_per_atom": 8.0, "centre_eV": -4.22, "lower_mark_eV": -6.2, "upper_mark_eV": -2.0}, "Ge 4s": {"electrons_per_atom": 1.3, "centre_eV": -10.55, "lower_mark_eV": -11.5, "upper_mark_eV": -5.6}, "Ge 4p": {"electrons_per_atom": 3.1, "centre_eV": -4.92, "lower_mark_eV": -6.9, "upper_mark_eV": -2.2}}, "shares_within_0.3_eV_of_the_valence_band_top_percent": {"Mn 3d": 48, "Ti 3d": 23, "Ir 5d": 10, "Rh 4d": 8, "Ge 4p": 3, "the rest": 8}, "shares_within_0.3_eV_of_the_conduction_band_bottom_percent": {"Mn 3d": 37, "Ti 3d": 25, "Rh 4d": 25, "Ge 4p": 5, "Ir 5d": 2, "Ge 4s": 1, "the rest": 5}, "shares_of_the_highest_filled_state_percent": {"Mn 3d": 39, "Ti 3d": 31, "Ir 5d": 12, "Rh 4d": 6, "Ge 4p": 1, "the rest": 10}, "shares_of_the_lowest_empty_state_percent": {"Rh 4d": 38, "Ti 3d": 28, "Mn 3d": 13, "Ge 4p": 7, "Ir 5d": 4, "the rest": 9}}, "structure": {"cell": {"a": 4.211, "c": 5.956}, "sites": [["Ti", "2g", 0, 0.5, 0.2499], ["Mn", "1a", 0, 0, 0], ["Mn", "1c", 0.5, 0.5, 0.5], ["Rh", "1b", 0.5, 0.5, 0], ["Ir", "1d", 0, 0, 0.5], ["Ge", "2g", 0, 0.5, 0.7527]], "relaxed_in": "r²SCAN", "starting_structure": "a calculated one from the Open Quantum Materials Database"}, "ground_state": {"method": "r²SCAN", "program": "our DFT code", "energy_above_hull_meV_per_atom": 152, "magnetic_order": "none"}, "run_times": {"this_property": ["Our DFT code, r²SCAN single point with density of states (8 atoms, 245 k-points, 1,690-point k-mesh for the density of states): 48 s on 4 vCPUs (AMD EPYC)."]}}